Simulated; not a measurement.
{"formula": "KAmW4O12", "space_group": "P4/mmm", "property": "Bader charges", "method": {"name": "r²SCAN+U (U = 3 eV on W), with Bader's analysis of the density", "program": "our DFT code", "known_error": "In our tests on over 100 crystals, our DFT code's and VASP's mean charges of an element differed by 0.01 e in the median, and by about 0.3 e at most, in perchlorates, where our DFT code's match a calculation with all the electrons."}, "notes": ["Sites are numbered by element in the order of the structure's list, and are given only where an element's atoms differ by 0.05 e or more.", "A range is over the atoms of one site, which the magnetic order or its distortion makes unlike.", "A Bader charge is not an oxidation state: in a salt it's usually smaller, and in an alloy it also counts how the atoms share the space.", "Our own script averages the atoms' charges, and gives any maximum of the density on a bond between two like atoms of a non-metal or metalloid to those atoms.", "Electrons between the atoms, as in an electride, count as an atom's unless the density has a maximum there.", "The values leave out spin–orbit coupling.", "The remaining notes are on the crystal's structure and ground state.", "Nearly all the compounds of Am from which the hull is built are copies of like elements' compounds, so a missing competing phase is likelier than usual.", "A partly filled 5f shell has several states in r²SCAN, and a calculation can end in one that is up to 0.1 eV per atom above the lowest, with another gap and another ranking of the magnetic orders. In our tests against measurement, r²SCAN bound trivalent americium too weakly, by about 0.8 eV for each Am atom, and tetravalent by 0.4. So it can make americium divalent where it really isn't.", "The ground state's moments on americium are the spins alone, without the orbital moments that spin–orbit coupling brings. In trivalent americium, the usual kind, the orbital moment cancels the spin, so americium may really have no moment.", "r²SCAN puts the filled 5f levels of americium too high and the empty ones too low, which can close a gap.", "r²SCAN+U can choose the wrong magnetic order, or give one to a crystal that really has none."], "caution": "The crystal's structure or ground state is in some doubt; see the notes after the results.", "structure": {"cell": {"a": 5.486, "c": 7.758}, "sites": [["K", "1a", 0, 0, 0], ["Am", "1d", 0.5, 0.5, 0.5], ["W", "4i", 0, 0.5, 0.2477], ["O", "2e", 0, 0.5, 0.5], ["O", "2f", 0, 0.5, 0], ["O", "8r", 0.2532, 0.2532, 0.2536]], "relaxed_in": "r²SCAN+U (U = 3 eV on W)", "starting_structure": "a guess, made by putting other elements into another crystal's structure, with its cell estimated from like compounds, by learned potentials and a fit to DFT's volumes"}, "values": {"mean_charges_e": {"K": 0.84, "Am": 1.84, "W": 2.95, "O": -1.21}, "charges_of_unlike_sites_e": {"W": {"from": 2.9, "to": 2.98}, "O1": -1.24, "O2": -1.17, "O3": -1.21}, "mean_basin_volumes_Å3": {"K": 14.9, "Am": 17.8, "W": 9.3, "O": 13.3}}, "ground_state": {"method": "r²SCAN+U", "program": "our DFT code", "energy_above_hull_meV_per_atom": 60, "magnetic_order": "antiferromagnetic"}, "notes_on_the_results": {"notes": ["The basins leave out 2% of the cell, where the density is under 0.001 electrons per bohr³.", "The remaining notes are on the crystal's structure and ground state.", "In its magnetic order, a distortion shifts atoms by up to 0.02 Å, which is averaged out in the structure that is given.", "The crystal comes out as a metal with its U, which suits insulators: a U favours moments, and an order of charges or orbitals that would open a gap can be missed.", "Spin–orbit coupling takes the ground state's density of states at the Fermi level from 0.18 to 0.34 per eV per atom."]}, "run_times": {"this_property": ["Our DFT code, r²SCAN+U single point with Bader charges (72 atoms, 216 k-points, spin-polarised): 33 min on 32 vCPUs (Intel Xeon)."]}}